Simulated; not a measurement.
{"formula": "CaLaPS", "space_group": "R3m", "property": "surface energy and band edges", "of": {"face": "(1 0 -1 4)", "terminations": ["CaLaPS, with CaLaPS at 2.95 Å beneath it as cut", "CaLaPS, with CaLaPS at 2.95 Å beneath it as cut"]}, "method": {"name": "r²SCAN+rVV10 on a slab", "program": "dft"}, "notes": ["The cut breaks 2.9 Ca–P (2.94 Å), 2.9 Ca–S (2.95 Å), 2.9 La–P (2.90 Å) and 2.9 La–S (3.02 Å) bonds per nm², for the two new faces together.", "The slab's two sides end in the same planes, but their atoms may lie differently, so its energy and stress are their means, and any pair of numbers has one for each.", "The slab is bare and stoichiometric. A learned potential (PET-OMat) chose its cut.", "The remaining notes are on the crystal's structure and ground state.", "The gap in r²SCAN+rVV10 is typically 20 to 30% too narrow, by our tests."], "caution": "Some of these results are doubtful; see the notes after them.", "structure": {"cell": {"a": 4.196, "c": 20.209}, "sites": [["Ca", "3a", 0, 0, 0], ["La", "3a", 0, 0, 0.4949], ["P", "3a", 0, 0, 0.7492], ["S", "3a", 0, 0, 0.2504]], "relaxed_in": "r²SCAN+rVV10", "starting_structure": "a calculated one from the Alexandria database", "slab": {"atoms": 28, "thickness_A": 20.7, "surface_cell": {"a": 4.2, "b": 8.3, "gamma": 90.0}}}, "values": {"mean_surface_energy_J_per_m2": null, "ionisation_energy_eV": null, "electron_affinity_eV": null}, "ground_state": {"method": "r²SCAN+rVV10", "program": "dft", "energy_above_hull_meV_per_atom": 77, "magnetic_order": "none"}, "notes_on_the_results": {"notes": ["As cut, the slab has an electric field inside, from a polar cut or from charge that passes between its sides, and it wasn't relaxed. Another termination of this face needn't have one. Such a field tilts a slab's levels, and makes its energy depend on its thickness. So its figures are unreliable, and none is given as a value."], "on_the_method": {"known_error": "None applies, since it gives no value."}}, "run_times": {"this_property": ["The learned potential PET-OMat, first guess at the structure, which DFT may not use (4 atoms): 10 s on 4 vCPUs (AMD EPYC).", "The learned potential PET-OMat, screening and relaxations of candidate slabs, 4 runs (at most 128 atoms): from 18 s (1 face) to 2.0 min (13 faces) on 16 vCPUs (AMD EPYC), summing to 3.5 min.", "r²SCAN+rVV10 single point, 14 runs (cell with vacuum): from 18 s (28 atoms, 9 k-points) to 3.9 min (80 atoms, 12 k-points) on 16 vCPUs (Intel Xeon), summing to 15 min.", "r²SCAN+rVV10 single point, 6 runs: from 10 s (4 atoms, 135 k-points) to 91 s (4 atoms, 2,002 k-points) on 4 vCPUs (Intel Xeon), summing to 2.8 min.", "r²SCAN+rVV10 relaxation in a fixed cell, 6 runs (cell with vacuum): from 31 s (28 atoms, 9 k-points, 4 steps) to 1.9 min (56 atoms, 4 k-points, 5 steps) on 16 vCPUs (Intel Xeon), summing to 7.1 min.", "r²SCAN+rVV10 single point with band energies, 3 runs (cell with vacuum): from 79 s (40 atoms, 16 k-points, bands at 20 k-points) to 6.2 min (80 atoms, 12 k-points, bands at 17 k-points) on 16 vCPUs (Intel Xeon), summing to 12 min.", "r²SCAN+rVV10 single point with band energies, 2 runs (4 atoms, bands at 1 k-point): 6 s (64 k-points) and 8 s (196 k-points) on 4 vCPUs (Intel Xeon).", "HSE06 single point with band energies (4 atoms, 196 k-points, bands at 1 k-point): 10 s on 16 vCPUs (Intel Xeon).", "HSE06 single point, 3 runs (cell with vacuum): from 2.8 min (56 atoms, 4 k-points) to 3.0 min (28 atoms, 9 k-points) on 16 vCPUs (Intel Xeon), summing to 8.8 min.", "Together these used 13 vCPU-hours.", "These runs were for 5 cuts of its faces together."]}}